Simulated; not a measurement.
{"formula": "Y2PdCuAl4", "space_group": "Amm2", "property": "Bader charges", "method": {"name": "r²SCAN, with Bader's analysis of the density", "program": "our DFT code", "known_error": "In our tests on over 100 crystals, our DFT code's and VASP's mean charges of an element differed by 0.01 e in the median, and by about 0.3 e at most, in perchlorates, where our DFT code's match a calculation with all the electrons."}, "notes": ["Sites are numbered by element in the order of the structure's list, and are given only where an element's atoms differ by 0.05 e or more.", "A Bader charge is not an oxidation state: in a salt it's usually smaller, and in an alloy it also counts how the atoms share the space.", "Our own script averages the atoms' charges, and gives any maximum of the density on a bond between two like atoms of a non-metal or metalloid to those atoms.", "Electrons between the atoms, as in an electride, count as an atom's unless the density has a maximum there."], "values": {"mean_charges_e": {"Y": 1.58, "Pd": -3.22, "Cu": -2.23, "Al": 0.57}, "charges_of_unlike_sites_e": {"Y1": 1.61, "Y2": 1.55, "Al1": 0.69, "Al2": 0.46}, "mean_basin_volumes_Å3": {"Y": 16.0, "Pd": 31.2, "Cu": 24.4, "Al": 15.1}}, "structure": {"cell": {"a": 6.823, "b": 4.244, "c": 10.228}, "sites": [["Y", "2a", 0, 0, 0], ["Y", "2b", 0.5, 0, 0.14], ["Pd", "2a", 0, 0, 0.2807], ["Cu", "2b", 0.5, 0, 0.8591], ["Al", "4c", 0.1991, 0, 0.7155], ["Al", "4c", 0.3065, 0, 0.4258]], "relaxed_in": "r²SCAN", "starting_structure": "a calculated one from the Open Quantum Materials Database"}, "ground_state": {"method": "r²SCAN", "program": "our DFT code", "energy_above_hull_meV_per_atom": 7, "magnetic_order": "none"}, "run_times": {"this_property": ["Our DFT code, r²SCAN single point with Bader charges (8 atoms, 576 k-points): 36 s on 4 vCPUs (AMD EPYC)."]}}